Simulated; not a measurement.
{"formula": "Rb2B12H12", "space_group": "Fm-3", "property": "Bader charges", "method": {"name": "r²SCAN, with Bader's analysis of the density", "program": "our DFT code", "known_error": "In our tests on over 100 crystals, our DFT code's and VASP's mean charges of an element differed by 0.01 e in the median, and by about 0.3 e at most, in perchlorates, where our DFT code's match a calculation with all the electrons."}, "notes": ["A Bader charge is not an oxidation state: in a salt it's usually smaller, and in an alloy it also counts how the atoms share the space.", "Our own script averages the atoms' charges, and gives any maximum of the density on a bond between two like atoms of a non-metal or metalloid to those atoms.", "The remaining notes are on the crystal's structure and ground state.", "The gap in r²SCAN is typically 20 to 30% too narrow, by our tests."], "structure": {"cell": {"a": 10.843}, "sites": [["Rb", "8c", 0.25, 0.25, 0.25], ["B", "48h", 0, 0.0816, 0.1326], ["H", "48h", 0, 0.1384, 0.2273]], "relaxed_in": "r²SCAN", "starting_structure": "a calculated one from the Materials Project"}, "values": {"mean_charges_e": {"Rb": 0.89, "B": 0.5, "H": -0.65}, "mean_basin_volumes_Å3": {"Rb": 27.7, "B": 6.7, "H": 11.5}}, "ground_state": {"method": "r²SCAN", "program": "our DFT code", "energy_above_hull_meV_per_atom": 0, "magnetic_order": "none"}, "notes_on_the_results": {"notes": ["The basins leave out 14% of the cell, where the density is under 0.001 electrons per bohr³."]}, "run_times": {"this_property": ["Our DFT code, r²SCAN single point with Bader charges (26 atoms, 5×5×5 k-mesh): 27 s on 4 vCPUs (AMD EPYC)."]}}